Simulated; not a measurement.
{"formula": "HfTi2Se6", "space_group": "P-31m", "property": "relaxed structure and formation energy", "method": {"name": "r²SCAN+rVV10", "program": "dft", "known_error": "On layered crystals in our tests, it missed measured formation enthalpies by 0.08 eV per atom and volumes by 1.9% on average. Its competing phases and elements may have used any of our builds. Put on one zero, their energies agreed within 0.13 meV per atom in nine of ten, but about one magnetic run in fifty ended in another state."}, "notes": ["A learned potential took the relaxation's first steps, and DFT finished it. No distortion of lower symmetry was looked for, except any that an order of spins or orbitals brings, so the crystal may be unstable against one.", "The values with spin–orbit coupling rest on a further run, with no atom moved. All the others leave it out.", "The hull is built from a list of measured and predicted phases of these elements, in the same method. Most of those were relaxed by a learned potential and then loosely by DFT, which in a few left the potential's cell as it was.", "In our tests the cohesive energies of 22 transition metals missed by 0.4 eV per atom on average, and a compound carries its elements' errors in proportion.", "The formation energy is relative to hcp Hf, ω-Ti (lower in r²SCAN+rVV10 than its usual form) and trigonal Se.", "Our list of phases has no other structure of this formula, so none was compared."], "caution": "Some of these results are doubtful; see the notes after them.", "values": {"formation_energy_eV_per_atom": -1.372, "energy_above_hull_meV_per_atom": 13, "cohesive_energy_eV_per_atom": 5.01, "band_gap_eV": 0.0, "states_at_fermi_level_per_eV_per_atom": 0.05, "unenhanced_sommerfeld_coefficient_mJ_per_K2_per_mol_of_atoms": 0.12, "density_g_per_cm3": 5.96, "volume_Å3_per_atom": 23.15, "magnetic_order": "none", "formation_energy_with_spin_orbit_eV_per_atom": -1.372, "band_gap_with_spin_orbit_eV": 0.0, "states_at_fermi_level_with_spin_orbit_per_eV_per_atom": 0.1, "dimensions_of_bonding": 2, "is_polar": false, "nearest_neighbours_Å": {"Ti–Se": 2.57, "Hf–Se": 2.64}, "neighbours": {"Hf": "6 Se at 2.64 Å [HfSe₆ octahedron]", "Ti": "6 Se at 2.57 Å [TiSe₆ octahedron]", "Se": "2 Ti at 2.57 Å and 1 Hf at 2.64 Å"}, "shortest_distances_of_other_pairs_Å": {"Hf–Ti": 3.62, "Ti–Ti": 3.62}, "lowest_mixture_of_other_formulas": [{"formula": "TiSe2", "space_group": "P-3m1", "share_of_atoms": 0.667, "formation_energy_eV_per_atom": -1.304, "structure_is_from": "the Materials Project"}, {"formula": "HfSe2", "space_group": "P-3m1", "share_of_atoms": 0.333, "formation_energy_eV_per_atom": -1.545, "structure_is_from": "the Materials Project"}], "energy_above_that_mixture_meV_per_atom": 13}, "structure": {"cell": {"a": 6.271, "c": 6.118}, "sites": [["Hf", "1a", 0, 0, 0], ["Ti", "2c", "1/3", "2/3", 0], ["Se", "6k", 0.3435, 0, 0.2503]], "relaxed_in": "r²SCAN+rVV10", "before_relaxation": {"source": "a calculated one from the Alexandria database", "space_group": "P-31m", "cell": {"a": 6.259, "c": 6.654}, "sites": [["Hf", "1a", 0, 0, 0], ["Ti", "2c", "1/3", "2/3", 0], ["Se", "6k", 0.3434, 0, 0.235]]}}, "notes_on_the_results": {"notes": ["The states at the Fermi level are averaged over about 0.1 eV. Its bands overlap so little that this average may be what gives it most of them, so they and the Sommerfeld coefficient are only rough.", "Through its 6 Se, Hf shares edges with 6 Ti. Through its 6 Se, Ti shares edges with 3 Hf and 3 Ti.", "The strongest bonds, judged by their lengths, form layers, and the shortest contact between those is Se–Se at 3.63 Å.", "No lower state came from starting with parallel spins.", "It has no gap, as the valence and conduction bands overlap, by at least 0.03 eV.", "With spin–orbit coupling it has no gap, as the valence and conduction bands overlap by at least 0.18 eV. Without it there is none, as they overlap by at least 0.03 eV. The two overlaps come from different k-points, so a change in them needn't all be the coupling's.", "Its bands, in r²SCAN+rVV10, touch or overlap only slightly, and that functional can close a real gap."]}, "run_times": {"relaxation_and_ground_state": ["The learned potential PET-MAD, first guess at the structure, which DFT may not use (9 atoms): 14 s on 4 vCPUs (AMD EPYC).", "r²SCAN+rVV10 single point, 4 runs (9 atoms): from 10 s (192 k-points, light settings) to 16 s (192 k-points, spin-polarised, light settings) on 4 vCPUs (AMD EPYC), summing to 54 s.", "r²SCAN+rVV10 relaxation, 2 runs (9 atoms): 9 s (6×6×6 k-mesh, 7 steps) and 9 s (8×8×8 k-mesh, 2 steps) on 16 vCPUs (AMD EPYC).", "r²SCAN+rVV10 single point with band energies, 2 runs (9 atoms, 7×7×7 k-mesh): 11 s (bands at 138 k-points) and 17 s (bands at 430 k-points) on 16 vCPUs (AMD EPYC).", "r²SCAN+rVV10 single point with band energies, 2 runs (9 atoms, 7×7×7 k-mesh): 14 s (bands at 27 k-points) and 18 s (bands at 19 k-points) on 4 vCPUs (AMD EPYC).", "r²SCAN+rVV10 single point with density of states (9 atoms, 5×5×5 k-mesh, 10×10×10 k-mesh for the density of states): 11 s on 16 vCPUs (AMD EPYC).", "r²SCAN+rVV10+SOC single point with density of states (9 atoms, 5×5×5 k-mesh, 10×10×10 k-mesh for the density of states): 24 s on 16 vCPUs (AMD EPYC).", "r²SCAN+rVV10+SOC single point with band energies (9 atoms, 5×5×5 k-mesh, bands at 9 k-points): 8 s on 16 vCPUs (AMD EPYC).", "Together these used 30 vCPU-minutes."]}}